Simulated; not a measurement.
{"series": "Crystals of M4Cl16F4", "what_changes": "the metal M, or the crystal's form", "about": "These values are gathered from the members' own records, and the series may have further members that aren't given here. A pair of members is compared in the methods that have both. The methods disagree on it if two put it in opposite orders, each by more than any stated margin, and it's otherwise too close to tell if one is within that margin. Signs are counted likewise. A percentage is null where the mean size is within the margin. Agreement between methods doesn't show that they're right.", "quantities": [{"quantity": "the static energy of sublimation, in kJ/mol", "methods_and_checks": ["Plane-wave PAW DFT in VASP 6.6.1, at 520 eV, without spin–orbit coupling. rev-vdW-DF2 relaxed the crystal, with its cell and in its starting symmetry unless a mode at Γ proved clearly unstable, and the free molecule. r²SCAN-D4, r²SCAN+rVV10 and, in all but the dearest crystals, PBE0-D4 are single points on those structures. The compound is taken to stay this crystal and to evaporate whole: melting, other crystal forms, the loss of a ligand and decomposition weren't calculated, so a value doesn't show that it can be sublimed. In a check against measurements, rev-vdW-DF2 met our marks for enthalpies and temperatures, but missed our mark for changes between like compounds. They're mostly halides, carbonyls, cyclopentadienyls and β-diketonates, with no amide or alkoxide. Some vibrations, single points and gases' shapes were redone after its first scores. On 69 measured crystals the enthalpy's mean error was 13% in rev-vdW-DF2, 13% in r²SCAN-D4, 19% in r²SCAN+rVV10 and 11% in PBE0-D4, with biases of +8%, +3%, +17% and +3%. Part of that is the measurements', as two of one compound differ by 13% on average, in the 39 that have several. In rev-vdW-DF2 the change between 92 like pairs was off by 14 kJ/mol (81% of its mean size), with the right sign in 40 of the 53 changes of 10 kJ/mol or more. On 29, the kelvins at which a measured pressure is reached were off by 8%, 12%, 8% and 12%, in that order of methods, and the pressures by a mean 1.0, 1.6, 1.0 and 1.7 powers of ten. For the 16 metal-organics, hypothetical packings included, log10 of the calculated pressure over the measured one averaged +1.2, +1.9, +0.1 and +2.4, and 9 M(acac)3's entropies of sublimation were 12 to 20% too high, which r²SCAN+rVV10's high enthalpies offset. Hypothetical packings were off by 24% in 25 enthalpies and 15% in 6 temperatures, in rev-vdW-DF2. The worst temperature, ZrBr4's, was off by -44%."], "members": [{"member": "Nb4Cl16F4 in P-1, COD 1538495", "note": "A second DFT program, our DFT code, repeated 44 early crystals' static energies on the same structures. It differed by a mean 1.5% in r²SCAN+rVV10, but was always lower in rev-vdW-DF2: by 4 to 7% for compounds with carbon, and by up to 18% for halides.", "rev-vdW-DF2": 159.0, "r²SCAN-D4": 128.5, "r²SCAN+rVV10": 161.8, "PBE0-D4": 142.4}, {"member": "Ta4Cl16F4 in I-4, COD 1538494", "note": "A second DFT program, our DFT code, repeated 44 early crystals' static energies on the same structures. It differed by a mean 1.5% in r²SCAN+rVV10, but was always lower in rev-vdW-DF2: by 4 to 7% for compounds with carbon, and by up to 18% for halides.", "rev-vdW-DF2": 147.2, "r²SCAN-D4": 114.1, "r²SCAN+rVV10": 148.0, "PBE0-D4": 131.9}], "agreement": {"margin": 2.0, "all methods": {"on_each_member's_sign": {"agree": 2, "disagree": 0}, "on_each_pair's_order": {"agree": 1, "disagree": 0}}, "r²SCAN-D4 against rev-vdW-DF2": {"on_each_member's_sign": {"agree": 2, "disagree": 0}, "on_each_pair's_order": {"agree": 1, "disagree": 0}, "mean_difference": -31.8, "mean_absolute_difference_as_percent_of_the_mean_size": 20.8, "mean_absolute_difference_in_changes_between_members_as_percent_of_their_mean_size": 22.0}, "r²SCAN+rVV10 against rev-vdW-DF2": {"on_each_member's_sign": {"agree": 2, "disagree": 0}, "on_each_pair's_order": {"agree": 1, "disagree": 0}, "mean_difference": 1.8, "mean_absolute_difference_as_percent_of_the_mean_size": 1.2, "mean_absolute_difference_in_changes_between_members_as_percent_of_their_mean_size": 16.9}, "PBE0-D4 against rev-vdW-DF2": {"on_each_member's_sign": {"agree": 2, "disagree": 0}, "on_each_pair's_order": {"agree": 1, "disagree": 0}, "mean_difference": -15.9, "mean_absolute_difference_as_percent_of_the_mean_size": 10.4, "mean_absolute_difference_in_changes_between_members_as_percent_of_their_mean_size": 11.0}}}, {"quantity": "the temperature at which the crystal's vapour pressure is 133 Pa, in K", "methods_and_checks": ["Plane-wave PAW DFT in VASP 6.6.1, at 520 eV, without spin–orbit coupling. rev-vdW-DF2 relaxed the crystal, with its cell and in its starting symmetry unless a mode at Γ proved clearly unstable, and the free molecule. r²SCAN-D4, r²SCAN+rVV10 and, in all but the dearest crystals, PBE0-D4 are single points on those structures. The compound is taken to stay this crystal and to evaporate whole: melting, other crystal forms, the loss of a ligand and decomposition weren't calculated, so a value doesn't show that it can be sublimed. Every method shares rev-vdW-DF2's harmonic vibrations. The crystal has no thermal expansion or disorder, which overstates the entropy of sublimation and the pressure. The gas is ideal, with one conformer and any mirror image. Above its melting point the real pressure is the liquid's, which is lower. In a check against measurements, rev-vdW-DF2 met our marks for enthalpies and temperatures, but missed our mark for changes between like compounds. They're mostly halides, carbonyls, cyclopentadienyls and β-diketonates, with no amide or alkoxide. Some vibrations, single points and gases' shapes were redone after its first scores. On 69 measured crystals the enthalpy's mean error was 13% in rev-vdW-DF2, 13% in r²SCAN-D4, 19% in r²SCAN+rVV10 and 11% in PBE0-D4, with biases of +8%, +3%, +17% and +3%. Part of that is the measurements', as two of one compound differ by 13% on average, in the 39 that have several. In rev-vdW-DF2 the change between 92 like pairs was off by 14 kJ/mol (81% of its mean size), with the right sign in 40 of the 53 changes of 10 kJ/mol or more. On 29, the kelvins at which a measured pressure is reached were off by 8%, 12%, 8% and 12%, in that order of methods, and the pressures by a mean 1.0, 1.6, 1.0 and 1.7 powers of ten. For the 16 metal-organics, hypothetical packings included, log10 of the calculated pressure over the measured one averaged +1.2, +1.9, +0.1 and +2.4, and 9 M(acac)3's entropies of sublimation were 12 to 20% too high, which r²SCAN+rVV10's high enthalpies offset. Hypothetical packings were off by 24% in 25 enthalpies and 15% in 6 temperatures, in rev-vdW-DF2. The worst temperature, ZrBr4's, was off by -44%."], "members": [{"member": "Nb4Cl16F4 in P-1, COD 1538495", "note": "A second DFT program, our DFT code, repeated 44 early crystals' static energies on the same structures. It differed by a mean 1.5% in r²SCAN+rVV10, but was always lower in rev-vdW-DF2: by 4 to 7% for compounds with carbon, and by up to 18% for halides.", "rev-vdW-DF2": 351.0, "r²SCAN-D4": 334.0, "r²SCAN+rVV10": 391.0, "PBE0-D4": 329.0}, {"member": "Ta4Cl16F4 in I-4, COD 1538494", "note": "A second DFT program, our DFT code, repeated 44 early crystals' static energies on the same structures. It differed by a mean 1.5% in r²SCAN+rVV10, but was always lower in rev-vdW-DF2: by 4 to 7% for compounds with carbon, and by up to 18% for halides.", "rev-vdW-DF2": 365.0, "r²SCAN-D4": 340.0, "r²SCAN+rVV10": 402.0, "PBE0-D4": 345.0}], "agreement": {"margin": 5.0, "all methods": {"on_each_member's_sign": {"agree": 2, "disagree": 0}, "on_each_pair's_order": {"agree": 1, "disagree": 0}}, "r²SCAN-D4 against rev-vdW-DF2": {"on_each_member's_sign": {"agree": 2, "disagree": 0}, "on_each_pair's_order": {"agree": 1, "disagree": 0}, "mean_difference": -21.0, "mean_absolute_difference_as_percent_of_the_mean_size": 5.9, "mean_absolute_difference_in_changes_between_members_as_percent_of_their_mean_size": 57.1}, "r²SCAN+rVV10 against rev-vdW-DF2": {"on_each_member's_sign": {"agree": 2, "disagree": 0}, "on_each_pair's_order": {"agree": 1, "disagree": 0}, "mean_difference": 38.5, "mean_absolute_difference_as_percent_of_the_mean_size": 10.8, "mean_absolute_difference_in_changes_between_members_as_percent_of_their_mean_size": 21.4}, "PBE0-D4 against rev-vdW-DF2": {"on_each_member's_sign": {"agree": 2, "disagree": 0}, "on_each_pair's_order": {"agree": 1, "disagree": 0}, "mean_difference": -21.0, "mean_absolute_difference_as_percent_of_the_mean_size": 5.9, "mean_absolute_difference_in_changes_between_members_as_percent_of_their_mean_size": 14.3}}}]}